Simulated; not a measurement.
{"formula": "Ba4Sb2O", "space_group": "I4/mmm", "property": "Seebeck coefficient against doping and temperature", "of": {"carriers": "holes"}, "method": {"name": "Boltzmann equation at a constant relaxation time, on r²SCAN's bands with spin–orbit coupling and without rVV10", "program": "The DFT code and BoltzTraP2 26.3.1", "known_error": "In our tests on 18 doped crystals with gaps under 1 eV in r²SCAN, it missed 76 measured coefficients by 24 μV/K in the median, and nine in ten by under 100. Our checks add no k-points between the lines that a note describes, so a value can occasionally be off by several times what they show, above all where many bands cross near an edge, as in a supercell."}, "notes": ["Each mass is that of one parabolic band with as many holes and the same conductivity or Seebeck coefficient. Those are of the holes alone, and count the undoped crystal's own among them.", "While one sign of carrier conducts, the coefficient depends on how the relaxation time changes with energy, and not on its length. The second set of values has scattering in proportion to the density of states, which in doped crystals missed measurements by more, nearly always falling short, and sometimes had the wrong sign.", "Doping only moves the Fermi level in the static crystal's bands, which is crude at 10²¹ per cm³. Phonon drag and polarons are left out, and whether the crystal can be so doped or so heated isn't calculated.", "The remaining notes are on the crystal's structure and ground state.", "Without spin–orbit coupling, a narrow gap in r²SCAN+rVV10 of a compound of Sb, Te, Hg or Tl can be too wide as well as too narrow.", "With spin–orbit coupling a gap in r²SCAN+rVV10 is usually too narrow, so it needn't be nearer the real one than the gap without."], "caution": "Some of these results are doubtful; see the notes after them.", "structure": {"cell": {"a": 5.247, "c": 18.236}, "sites": [["Ba", "4c", 0, 0.5, 0], ["Ba", "4e", 0, 0, 0.1704], ["Sb", "4e", 0, 0, 0.3623], ["O", "2a", 0, 0, 0]], "relaxed_in": "r²SCAN+rVV10", "starting_structure": "a calculated one from the Materials Project"}, "values": {"net_doping_per_cm3": [1e+18, 1e+19, 1e+20, 1e+21], "seebeck_coefficient_microvolt_per_K": {"300 K": [393, 206, 67, 30], "600 K": [498, 304, 135, 63], "900 K": [384, 375, 198, 93]}, "seebeck_coefficient_with_scattering_by_density_of_states_microvolt_per_K": {"300 K": [329, 144, 17, -18], "600 K": [422, 228, 57, -22], "900 K": [157, 284, 105, -14]}, "seebeck_coefficient_by_axis_microvolt_per_K": {"a": {"300 K": [394, 207, 67, 31], "600 K": [498, 304, 134, 62], "900 K": [396, 374, 197, 91]}, "c": {"300 K": [366, 175, 63, 19], "600 K": [490, 300, 172, 72], "900 K": [81, 400, 245, 129]}}, "conductivity_over_relaxation_time_1e18_per_ohm_m_s": {"300 K": [0.089, 0.85, 6.1, 21], "600 K": [0.064, 0.63, 4.9, 21], "900 K": [0.058, 0.45, 3.8, 19]}, "conductivity_over_relaxation_time_by_axis_1e18_per_ohm_m_s": {"a": {"300 K": [0.13, 1.2, 9.0, 31], "600 K": [0.094, 0.91, 7.2, 30], "900 K": [0.084, 0.65, 5.5, 28]}, "c": {"300 K": [0.0082, 0.073, 0.3, 2.7], "600 K": [0.0049, 0.046, 0.34, 2.5], "900 K": [0.0067, 0.036, 0.32, 2.5]}}, "undoped_seebeck_coefficient_microvolt_per_K": {"600 K": -133, "900 K": -140}, "undoped_seebeck_coefficient_with_scattering_by_density_of_states_microvolt_per_K": {"600 K": -394, "900 K": -313}, "undoped_seebeck_coefficient_by_axis_microvolt_per_K": {"a": {"600 K": -97, "900 K": -116}, "c": {"600 K": -577, "900 K": -427}}, "undoped_conductivity_over_relaxation_time_1e18_per_ohm_m_s": {"600 K": 0.0021, "900 K": 0.043}, "undoped_conductivity_over_relaxation_time_by_axis_1e18_per_ohm_m_s": {"a": {"600 K": 0.0029, "900 K": 0.059}, "c": {"600 K": 0.00046, "900 K": 0.01}}, "undoped_carriers_of_each_sign_per_cm3": {"600 K": 1.3e+16, "900 K": 3.4e+17}, "fermi_level_below_the_valence_band_top_eV": {"300 K": [-0.05, 0.02, 0.13, 0.36], "600 K": [-0.17, -0.05, 0.1, 0.34], "900 K": [-0.33, -0.15, 0.04, 0.31]}, "conductivity_mass_in_electron_masses": {"300 K": [0.32, 0.33, 0.46, 1.3], "600 K": [0.44, 0.45, 0.57, 1.4], "900 K": [0.62, 0.63, 0.74, 1.4]}, "seebeck_mass_in_electron_masses": {"300 K": [0.46, 0.47, 0.5, 1.0], "600 K": [0.52, 0.52, 0.57, 1.1], "900 K": [0.62, 0.63, 0.68, 1.1]}, "highest_power_factor_over_relaxation_time_1e10_W_per_m_K2_s": {"300 K": 4.0, "600 K": 9.1, "900 K": 17}, "doping_at_that_power_factor_per_cm3": {"300 K": 3e+19, "600 K": 7e+19, "900 K": 1e+21}, "seebeck_coefficient_at_that_power_factor_microvolt_per_K": {"300 K": 142, "600 K": 156, "900 K": 93}, "with_a_coefficient_of_at_least_100_microvolt_per_K": {"highest_power_factor_over_relaxation_time_1e10_W_per_m_K2_s": {"900 K": 16}, "doping_at_that_power_factor_per_cm3": {"900 K": 8e+20}, "seebeck_coefficient_at_that_power_factor_microvolt_per_K": {"900 K": 100}}, "gap_of_these_bands_eV": 0.76}, "ground_state": {"method": "r²SCAN+rVV10", "program": "dft", "energy_above_hull_meV_per_atom": 0, "magnetic_order": "none"}, "notes_on_the_results": {"notes": ["The undoped crystal's own electrons and holes change the coefficient by 10 μV/K or more up to 10¹⁸ per cm³ at 900 K, and the second set's often at heavier doping and lower temperature too. Those values hang on the gap, and on giving electrons and holes the same relaxation time. r²SCAN usually makes a gap too narrow. HSE06 gives these bands a gap of 0.95 eV.", "The bands have a gap of 0.76 eV, against a gap of 0.94 eV without spin–orbit coupling.", "Within 0.3 eV of their top, the valence bands have maxima at the zone-boundary point k = (0, 0, 1) (one valley) and at Γ (one valley, 0.18 eV lower). Here k is in the reciprocal axes of the conventional cell. Valleys with a barrier of under 15 meV between them count as one. Where two bands cross, the interpolation can make the crossing look like a valley.", "The sums count the calculated bands' states within 1.2 eV of the band edges, with BoltzTraP2's limit on the Fermi function's argument (fd._FD_XMAX) set to 60. For the second set, our script finds the mean squared velocity at each energy in bins of 0.005 meV, on up to eight randomly shifted k-meshes.", "BoltzTraP2 interpolated the bands from 176 k-points that symmetry leaves distinct, and misses further points near the edges by about 1 meV. The crystal's lattice planes lie up to 9.1 Å apart, so each k-point near a band edge was put on a line of 12 across the zone, at right angles to those planes. As a check, the sums were repeated with lines of half as many, and with a Fourier series that is smoother from one line to the next, each time with other random shifts. That changes the given tables of Seebeck coefficients and conductivities by 2% or less, with a coefficient's size taken as at least 86 μV/K and at most 500.", "The undoped values hang on the gap, and the coefficient above all on the assumption that electrons and holes have the same relaxation time. At 600 K they hold only for a perfect crystal, since a real one's defects can outnumber so few carriers. At 300 K so few carriers cross the gap that they aren't given.", "The values without an axis are for grains of all orientations side by side. It can conduct under 5% as well along c as it does at best, so the coefficient there is of little use, and a few carriers of the other sign can set it.", "The highest power factor is sought among the dopings of 10¹⁷ to 10²¹ per cm³ that give the coefficient the carriers' own sign, and leave the Fermi level within 0.5 eV of the gap. At 900 K it is still rising at one of those limits. At 900 K its coefficient is under 100 μV/K in size, so the carriers' own conduction of heat would leave a poor thermoelectric."]}, "run_times": {"this_property": ["r²SCAN single point, 2 runs (7 atoms): 7 s (36 k-points) and 10 s (147 k-points) on 4 vCPUs (AMD EPYC).", "r²SCAN single point with band energies, 4 runs (7 atoms, 36 k-points): from 7 s (bands at 12 k-points) to 15 s (bands at 50 k-points) on 4 vCPUs (AMD EPYC), summing to 37 s.", "r²SCAN+SOC single point with band energies, 3 runs (7 atoms, 36 k-points): from 12 s (bands at 21 k-points) to 15 s (bands at 20 k-points) on 16 vCPUs (AMD EPYC), summing to 40 s.", "r²SCAN+SOC single point with band energies, 2 runs (7 atoms, 36 k-points): 12 s (bands at 7 k-points) and 3.4 min (bands at 117 k-points) on 4 vCPUs.", "BoltzTraP2, band interpolation and Boltzmann transport, 3 runs (7 atoms, 11 bands): from 10 s (176 irreducible k-points) to 13 s (124 irreducible k-points) on 4 vCPUs (AMD EPYC), summing to 36 s.", "BoltzTraP2, band interpolation and search for valleys (7 atoms, 11 bands, 65 irreducible k-points): 3 s on 4 vCPUs (AMD EPYC).", "Together these used 31 vCPU-minutes."]}}